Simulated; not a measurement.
{"material": "amorphous SiO₂/largely crystalline HfO₂ with an oxide layer of 50% Pb and 50% Sr", "family": "dipole layers between amorphous silica and largely crystalline hafnia", "design": {"dopant": "Sr", "codopant": "Pb", "share": 50}, "added_cations_1e14_per_cm2": {"Pb": 3.63, "Sr": 3.63}, "method": "Learned potentials made this structure. NEP89 quenched the two films, and PET-MAD relaxed them, and then, with every mass set to 25 u, melted the middle of the stack at 5000 K, held it at 3200 K for 4.5 ps, cooled it to 1400 K in 9 ps and then to 100 K, and relaxed it. r²SCAN at 500 eV (PAW, Γ point, dipole correction) then relaxed it for up to 12 steps, towards 0.12 eV/Å. Atoms tagged 0 stayed where the potentials put them, and those tagged 2 moved as one body. The undoped stacks' and crystalline oxides' values were calculated beforehand in the DFT code, with the same PAW files. A threshold shift is the vacuum step of a blank, which is the same stack with a layer of HfO₂, less this stack's.", "check_against_measurements": "This method missed its check: for six elements, differences between mean shifts were 0.32 V off, where 0.25 was allowed and predicting no change gives 0.44. That supports a large change's direction, and not its size. The other quantities are unchecked. No measured shift was compared for Pb. Measured with Sr alone, in other stacks: the most negative of five caps of unknown dose (Kirsch et al., Applied Physics Letters, 2008), whose shifts were 0.25 to 0.6 V in size (Sivasubramani et al., VLSI Symposium 2007).", "limits": "There is no silicon channel, gate metal or fixed charge, and the layer was put at the interface by hand. The potentials have no explicit long-range electrostatics. PET-MAD's energies favour large dipoles more than r²SCAN's do, so it probably exaggerates differences between layers. The slab's free faces can set its gap. The melt's height is fixed by an assumed volume for each oxide, which the added thickness mostly repeats.", "note": "This is one small glass. Its step scatters from glass to glass by 0.6 to 1.2 V, depending on the layer, so only the mean of many is a prediction. A state's shares are as the DFT code divides it among the atoms, and another division would give other shares.", "zero_of_the_shifts": "The blank only adds HfO₂ to HfO₂, which should shift nothing, yet its vacuum step lies 0.26 ± 0.05 V from that of the stack with no layer, for an unknown cause. So the zero of these shifts is unsure by about that much, and those from the blank were mostly more negative than the measured ones.", "threshold_shift_of_all_cells_V": {"mean": -1.064, "standard_error": 0.081, "cells": 126, "mean_from_the_stack_with_no_layer": -0.791}, "r2SCAN": {"vacuum_step_hafnia_less_silica_eV": -0.428, "slab_gap_eV": 3.784, "highest_filled_state_shares": {"Si": 0.02, "O": 0.82, "Hf": 0.01, "Pb": 0.14, "Sr": 0.01}, "lowest_empty_state_shares": {"Si": 0.01, "O": 0.42, "Hf": 0.04, "Pb": 0.5, "Sr": 0.03}, "threshold_shift_V": -0.968, "largest_force_left_eV_per_angstrom": 0.671, "dopants": {"Pb": {"effective_coordination_number": 3.4, "oxygen_bond_angstrom": 2.381, "share_of_its_oxygens_on_Si": 0.71, "share_of_its_oxygens_on_Hf": 0.29}, "Sr": {"effective_coordination_number": 5.31, "oxygen_bond_angstrom": 2.512, "share_of_its_oxygens_on_Si": 0.71, "share_of_its_oxygens_on_Hf": 0.33}}, "Si_O_Si_bridges": 41, "oxygens_on_one_Si": 14, "O_O_bonds": 0}, "structure_from_the_learned_potentials": {"cell_angstrom": [10.5, 10.5, 29.0], "elements": "Si O O Si O O O O O O O O O O Si O O O O Si O Si O Si O O O Si O O Si O Si Si O O O O O Si O O Si Si Si Si Si O O O O O O Si Si O O O Si Si Si Si O O O O O O Si Si O O O O Hf O O Hf Hf O O Hf O O O O O Hf Hf O O Hf Hf O O Hf O O O O O Hf O O O Hf Hf Hf O O Hf O O O Hf O O O O O O O O Hf O Hf Hf Hf Hf O O O O O O O O Hf Hf Hf Hf O O O O Pb Pb O O Sr Sr Pb Sr O O Pb Sr O O O", "tags": "1001111100110100100000001010110110011001000101000001100100111100111110012212212222211111122211212111212122211212122211221122112121112212122211111111111111111111", "positions_angstrom": [[4.642, 5.392, 9.652], [6.033, 1.217, 6.172], [3.886, 8.082, 8.488], [0.284, 6.849, 12.609], [6.34, 0.402, 11.986], [1.386, 5.934, 11.691], [10.495, 0.537, 9.374], [5.237, 4.232, 10.522], [4.447, 2.524, 7.899], [1.002, 2.716, 5.136], [4.123, 2.995, 13.668], [8.346, 1.683, 11.077], [8.086, 0.843, 7.858], [1.548, 7.6, 9.638], [3.244, 1.565, 8.429], [6.092, 9.52, 7.705], [2.984, 5.341, 9.648], [9.304, 9.105, 7.907], [6.905, 5.936, 5.901], [1.547, 9.244, 5.739], [5.449, 5.414, 8.151], [9.769, 4.477, 8.368], [0.288, 3.91, 7.268], [2.596, 6.413, 5.862], [8.551, 10.004, 12.852], [10.462, 9.365, 5.46], [8.232, 9.844, 10.148], [6.982, 0.121, 6.875], [5.185, 4.826, 15.092], [4.997, 6.798, 10.478], [2.14, 1.703, 5.75], [8.875, 3.973, 12.135], [4.143, 5.689, 16.042], [4.805, 9.402, 8.676], [7.857, 9.764, 5.806], [9.074, 3.462, 9.414], [1.117, 8.235, 12.958], [8.753, 5.523, 7.678], [1.642, 5.239, 5.264], [5.215, 3.176, 14.894], [5.622, 3.816, 6.0], [9.032, 7.354, 5.844], [8.516, 5.862, 6.114], [7.894, 0.19, 11.57], [4.952, 2.414, 6.348], [1.101, 1.108, 10.486], [9.152, 8.893, 6.272], [4.192, 6.049, 5.843], [2.104, 0.169, 5.198], [2.278, 7.878, 5.157], [9.487, 4.816, 5.253], [2.504, 1.696, 9.857], [1.54, 10.476, 11.553], [5.515, 5.344, 6.516], [2.284, 7.912, 8.24], [5.318, 9.322, 10.182], [2.138, 6.531, 7.417], [2.01, 1.713, 7.386], [9.073, 10.428, 8.853], [2.185, 9.441, 12.663], [1.541, 5.998, 10.067], [9.346, 2.976, 10.99], [3.814, 0.082, 8.266], [1.738, 9.137, 7.343], [0.255, 5.334, 9.368], [0.368, 2.396, 11.156], [2.867, 6.008, 15.095], [3.483, 8.651, 11.969], [4.892, 8.215, 11.319], [0.465, 4.179, 5.678], [3.65, 2.209, 5.401], [0.105, 6.169, 14.07], [7.328, 10.096, 23.798], [2.08, 3.085, 23.815], [7.664, 8.361, 19.739], [2.081, 10.09, 23.803], [4.524, 6.582, 23.864], [2.371, 8.33, 19.712], [5.953, 3.085, 22.324], [9.768, 3.089, 23.861], [7.328, 3.092, 23.791], [0.708, 10.09, 22.332], [9.77, 6.592, 23.855], [9.07, 8.257, 18.169], [8.967, 1.252, 17.996], [8.762, 3.072, 19.771], [3.628, 1.089, 18.102], [5.018, 3.048, 18.259], [7.573, 4.807, 19.696], [2.08, 6.592, 23.814], [4.524, 3.08, 23.859], [0.71, 3.092, 22.34], [2.3, 4.829, 19.699], [4.997, 6.982, 16.434], [10.093, 4.84, 22.046], [4.924, 10.101, 18.716], [2.117, 8.338, 21.852], [0.994, 10.051, 20.06], [8.757, 10.108, 19.886], [8.749, 6.565, 20.077], [7.365, 8.34, 21.847], [10.253, 10.018, 18.36], [10.091, 8.341, 22.04], [0.972, 6.576, 20.228], [2.12, 4.842, 21.859], [8.623, 8.34, 23.429], [3.372, 1.333, 23.437], [7.629, 1.343, 19.691], [3.483, 6.506, 19.785], [7.366, 4.848, 21.842], [2.338, 1.347, 19.71], [4.523, 10.082, 23.862], [8.971, 4.949, 18.093], [9.77, 10.09, 23.854], [8.62, 1.34, 23.426], [7.363, 1.341, 21.84], [1.009, 1.451, 18.219], [6.251, 6.615, 20.159], [10.092, 1.343, 22.042], [4.837, 1.333, 22.04], [3.507, 10.1, 20.16], [4.624, 2.58, 16.275], [4.842, 4.836, 22.049], [3.372, 8.332, 23.437], [6.232, 3.063, 20.156], [5.041, 6.753, 18.438], [8.62, 4.84, 23.429], [10.15, 6.555, 18.659], [5.954, 10.086, 22.329], [0.993, 3.125, 20.173], [6.19, 1.307, 18.25], [1.06, 8.147, 18.141], [2.116, 1.345, 21.852], [4.84, 8.334, 22.046], [6.145, 4.802, 18.263], [7.33, 6.591, 23.808], [3.772, 5.001, 17.514], [0.711, 6.591, 22.337], [5.959, 6.586, 22.334], [3.375, 4.833, 23.442], [10.202, 3.147, 18.267], [6.248, 10.124, 20.256], [0.976, 4.88, 18.205], [3.505, 3.179, 19.598], [3.747, 8.49, 18.221], [9.003, 1.08, 15.714], [9.083, 4.523, 14.468], [9.496, 7.055, 11.742], [6.266, 8.478, 18.301], [1.466, 8.092, 15.526], [2.24, 1.347, 15.946], [6.533, 9.649, 13.87], [7.767, 7.311, 10.45], [0.187, 10.164, 16.358], [10.239, 2.932, 16.141], [3.547, 5.152, 13.078], [6.189, 2.795, 12.037], [2.505, 10.058, 14.102], [6.114, 8.051, 12.346], [6.675, 2.721, 14.436]]}, "structure_after_r2SCAN": {"cell_angstrom": [10.5, 10.5, 29.0], "elements": "Si O O Si O O O O O O O O O O Si O O O O Si O Si O Si O O O Si O O Si O Si Si O O O O O Si O O Si Si Si Si Si O O O O O O Si Si O O O Si Si Si Si O O O O O O Si Si O O O O Hf O O Hf Hf O O Hf O O O O O Hf Hf O O Hf Hf O O Hf O O O O O Hf O O O Hf Hf Hf O O Hf O O O Hf O O O O O O O O Hf O Hf Hf Hf Hf O O O O O O O O Hf Hf Hf Hf O O O O Pb Pb O O Sr Sr Pb Sr O O Pb Sr O O O", "tags": "1001111100110100100000001010110110011001000101000001100100111100111110012212212222211111122211212111212122211212122211221122112121112212122211111111111111111111", "positions_angstrom": [[4.633, 5.451, 9.642], [6.033, 1.217, 6.172], [3.886, 8.082, 8.488], [0.514, 6.824, 12.882], [6.3, 0.639, 11.73], [1.434, 6.026, 11.701], [10.51, 0.554, 9.345], [5.021, 4.259, 10.622], [4.447, 2.524, 7.899], [1.002, 2.716, 5.136], [4.328, 2.465, 13.541], [8.56, 1.651, 11.095], [8.086, 0.843, 7.858], [1.444, 7.634, 9.583], [3.244, 1.565, 8.429], [6.092, 9.52, 7.705], [2.976, 5.471, 9.634], [9.304, 9.105, 7.907], [6.905, 5.936, 5.901], [1.547, 9.244, 5.739], [5.449, 5.414, 8.151], [9.769, 4.477, 8.368], [0.288, 3.91, 7.268], [2.596, 6.413, 5.862], [8.298, 9.878, 12.77], [10.462, 9.365, 5.46], [8.255, 9.85, 10.124], [6.982, 0.121, 6.875], [5.749, 4.484, 14.281], [5.127, 6.792, 10.469], [2.14, 1.703, 5.75], [8.875, 4.046, 11.956], [5.035, 5.716, 15.133], [4.805, 9.402, 8.676], [7.857, 9.764, 5.806], [9.09, 3.386, 9.324], [1.235, 8.296, 13.043], [8.753, 5.523, 7.678], [1.642, 5.239, 5.264], [5.539, 2.836, 14.568], [5.622, 3.816, 6.0], [9.032, 7.354, 5.844], [8.516, 5.862, 6.114], [7.841, 0.237, 11.494], [4.952, 2.414, 6.348], [1.097, 1.138, 10.453], [9.152, 8.893, 6.272], [4.192, 6.049, 5.843], [2.104, 0.169, 5.198], [2.278, 7.878, 5.157], [9.487, 4.816, 5.253], [2.53, 1.678, 9.86], [1.444, 10.523, 11.572], [5.515, 5.344, 6.516], [2.284, 7.912, 8.24], [5.367, 9.315, 10.154], [2.138, 6.531, 7.417], [2.01, 1.713, 7.386], [9.086, 10.43, 8.834], [2.285, 9.424, 12.476], [1.51, 6.06, 10.081], [9.43, 3.025, 10.92], [3.814, 0.082, 8.266], [1.738, 9.137, 7.343], [0.24, 5.309, 9.423], [0.469, 2.504, 11.079], [3.828, 6.187, 14.159], [3.295, 8.576, 11.495], [4.832, 8.22, 11.248], [0.465, 4.179, 5.678], [3.65, 2.209, 5.401], [0.722, 6.073, 14.327], [8.088, 9.94, 23.206], [2.84, 2.929, 23.223], [8.352, 8.223, 19.137], [2.84, 9.934, 23.211], [5.283, 6.426, 23.272], [3.141, 8.128, 19.135], [6.712, 2.93, 21.731], [10.527, 2.933, 23.269], [8.087, 2.937, 23.199], [1.467, 9.935, 21.739], [10.529, 6.437, 23.263], [9.758, 8.117, 17.607], [9.582, 1.082, 17.405], [9.458, 2.967, 19.15], [4.102, 0.61, 17.44], [5.815, 2.945, 17.778], [8.287, 4.712, 19.102], [2.84, 6.437, 23.221], [5.283, 2.924, 23.267], [1.469, 2.936, 21.748], [2.981, 4.678, 19.172], [6.083, 6.825, 15.598], [10.852, 4.684, 21.454], [5.606, 9.903, 18.09], [2.876, 8.182, 21.259], [1.749, 9.921, 19.474], [9.486, 9.967, 19.334], [9.49, 6.403, 19.502], [8.124, 8.184, 21.254], [10.937, 9.892, 17.803], [10.851, 8.186, 21.448], [1.712, 6.424, 19.644], [2.879, 4.687, 21.266], [9.382, 8.185, 22.836], [4.132, 1.177, 22.844], [8.327, 1.175, 19.102], [4.228, 6.301, 19.13], [8.126, 4.692, 21.25], [3.037, 1.126, 19.099], [5.283, 9.927, 23.27], [9.627, 4.883, 17.392], [10.529, 9.935, 23.262], [9.379, 1.184, 22.833], [8.123, 1.185, 21.248], [1.62, 1.331, 17.681], [6.968, 6.466, 19.487], [10.851, 1.188, 21.449], [5.596, 1.178, 21.448], [4.287, 9.86, 19.605], [4.921, 2.63, 16.03], [5.601, 4.681, 21.456], [4.132, 8.176, 22.845], [6.978, 2.948, 19.593], [5.766, 6.61, 17.67], [9.379, 4.684, 22.836], [10.859, 6.441, 18.078], [6.713, 9.93, 21.737], [1.728, 2.964, 19.61], [6.801, 1.169, 17.695], [1.743, 8.023, 17.645], [2.876, 1.189, 21.26], [5.6, 8.178, 21.454], [6.88, 4.65, 17.621], [8.089, 6.436, 23.215], [4.488, 5.254, 16.632], [1.47, 6.435, 21.744], [6.718, 6.431, 21.742], [4.135, 4.678, 22.85], [10.914, 3.002, 17.726], [6.992, 9.969, 19.64], [1.658, 4.728, 17.662], [4.194, 3.034, 18.913], [4.441, 8.265, 17.522], [9.651, 0.898, 15.092], [9.499, 4.726, 14.928], [9.527, 6.928, 12.391], [6.978, 8.362, 17.667], [2.462, 7.996, 15.304], [2.785, 1.307, 15.398], [6.197, 10.066, 13.798], [7.821, 7.463, 11.15], [0.826, 10.024, 15.832], [10.849, 2.875, 15.651], [3.411, 4.425, 12.658], [6.583, 3.032, 11.867], [3.056, 9.981, 13.762], [5.87, 8.228, 12.457], [6.922, 2.088, 14.256]]}, "run_times": ["melt and quench of 2 cells with the learned potential PET-MAD, 64 runs (160 atoms): 3,573 to 6,079 s each on 4 vCPUs (AMD EPYC, Intel Xeon).", "r²SCAN relaxation, 128 runs (160 atoms): 104 to 586 s each on 16 vCPUs (AMD EPYC, Intel Xeon).", "HSE06 single point, 4 runs (160 atoms): 405 to 635 s each on 16 vCPUs (AMD EPYC)."]}